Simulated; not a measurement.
{"formula": "BaEu2Ti2O7", "space_group": "I4/mmm", "property": "magnetic ground state among collinear orders", "method": {"name": "r²SCAN", "program": "dft", "known_error": "On compounds whose moments are Eu's in our tests, it told rightly whether a magnet has a net moment or is an antiferromagnet in 40 of 65, gave a net moment to 25 of the 51 antiferromagnets, and gave moments to all 6 that have no magnetic order. Its competing phases and elements may have used any of our builds. Put on one zero, their energies agreed within 0.13 meV per atom in nine of ten, but about one magnetic run in fifty ended in another state."}, "notes": ["The moments are spins alone, and a site's is that within a sphere whose radius is about 0.4 of its atom's shortest bond.", "r²SCAN can make the volume of a compound of divalent Eu 5% too small.", "r²SCAN puts europium's filled 4f states too high, so the real gap may be much wider than r²SCAN's."], "caution": "Some of these results are doubtful; see the notes after them.", "structure": {"cell": {"a": 3.946, "c": 20.202}, "sites": [["Ba", "2a", 0, 0, 0], ["Eu", "4e", 0, 0, 0.1841], ["Ti", "4e", 0, 0, 0.3985], ["O", "2b", 0, 0, 0.5], ["O", "4e", 0, 0, 0.3015], ["O", "8g", 0, 0.5, 0.1026]], "relaxed_in": "r²SCAN", "starting_structure": "a calculated one, made by putting other elements into a structure from the Materials Project or the Crystallography Open Database and relaxing it with the learned potential PET-OMat"}, "values": {"magnetic_order": "antiferromagnetic", "kind_of_order_is_decided_in_this_method": true, "net_moment_μB_per_formula_unit": 0.0, "site_moments_μB": {"Eu": [6.52, -6.52]}, "list_of_orders": [{"order": "the ground state's order (spins opposed in half of the Eu–Eu pairs at 3.86 Å, all at 3.95 Å, none at 5.58 Å and all at 7.44 Å)", "energy_meV_per_magnetic_atom": -3.5}, {"order": "spins opposed in half of the Eu–Eu pairs at 3.86 Å, all at 3.95 Å, none at 5.58 Å and none at 7.44 Å", "energy_meV_per_magnetic_atom": -2.9}, {"order": "parallel spins", "energy_meV_per_magnetic_atom": 0}, {"order": "spins opposed in none of the Eu–Eu pairs at 3.86 Å, none at 3.95 Å, none at 5.58 Å and all at 7.44 Å", "energy_meV_per_magnetic_atom": 1.2}, {"order": "spins opposed in half of the Eu–Eu pairs at 3.86 Å, half at 3.95 Å, all at 5.58 Å and none at 7.44 Å", "energy_meV_per_magnetic_atom": 3.4}]}, "ground_state": {"method": "r²SCAN", "program": "dft", "energy_above_hull_meV_per_atom": 0}, "notes_on_the_results": {"notes": ["By their coarse meshes of k-points, the list's energies can be several meV off.", "Spins are opposed in half of the Eu–Eu pairs at 3.86 Å and in all at 3.95 Å. The pairs that O bridges at over 140° are Eu–O–Eu at 5.58 Å (168°), all parallel.", "This is the lowest state found from 15 collinear starts. The list's distances and energies, per Eu, are from rougher runs with fewer k-points, on the structure relaxed from parallel spins. With the full k-points, and relaxed only where that promised a gain, this state lies 3.1 meV per Eu below parallel spins. Relaxing this order promised next to no gain, so its structure is the one to which the parallel start relaxed. The list leaves out further states, from +5.3 up."]}}